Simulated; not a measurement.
{"formula": "Ba2SrIn2", "space_group": "P-3m1", "property": "electric field gradients and quadrupole couplings", "method": {"name": "r²SCAN", "program": "dft", "known_error": "These runs use the DFT code's usual PAW data, as the ground state did."}, "notes": ["The gradients are for atoms at rest. Vzz is the tensor's principal value of largest size. A coupling is the size of eQVzz/h, for the isotope's tabulated quadrupole moment Q (Stone, IAEA, INDC(NDS)-0833, 2021).", "Spin–orbit coupling is left out, which can move the gradients at and beside In. In our tests it moved some heavy elements' by next to nothing, and Bi's in Bi₂Se₃ by over half.", "The gradients are those of the magnetic state, whose order, uneven filling of the orbitals or slight distortion can give a site a gradient or an asymmetry that the structure's symmetry forbids. Where it makes a site's atoms differ, the largest is given. An NQR line leaves out the hyperfine field of that order, which would split it."], "caution": "Some of these results are doubtful; see the notes after them.", "values": {"sites": {"Ba": {"Vzz_1e21_V_per_m2": -4.69, "asymmetry": 0.0, "isotope": "137Ba", "quadrupole_coupling_size_MHz": 26.8, "highest_NQR_line_MHz": 13.4}, "Sr": {"Vzz_1e21_V_per_m2": 5.82, "asymmetry": 0.0, "isotope": "87Sr", "quadrupole_coupling_size_MHz": 42.9, "highest_NQR_line_MHz": 7.16}, "In": {"Vzz_1e21_V_per_m2": -2.35, "asymmetry": 0.0, "Vzz_axis": "along c (towards a neighbouring Ba)", "isotope": "115In", "quadrupole_coupling_size_MHz": 43.9, "highest_NQR_line_MHz": 7.32}}}, "structure": {"cell": {"a": 5.759, "c": 7.502}, "sites": [["Ba", "2d", "1/3", "2/3", 0.3382], ["Sr", "1a", 0, 0, 0], ["In", "2d", "1/3", "2/3", 0.8607]], "relaxed_in": "r²SCAN", "starting_structure": "a calculated one from the Alexandria database"}, "ground_state": {"method": "r²SCAN", "program": "dft", "energy_above_hull_meV_per_atom": 54, "magnetic_order": "antiferromagnetic"}, "notes_on_the_results": {"notes": ["By Löwdin's projections in the DFT code, In's p orbital along the axis of Vzz holds 0.77 electrons, and the two across it 0.73 each on average. These counts move charge from anions to cations, so they compare only between sites with like neighbours, and to about 0.03 electron. In our tests an imbalance of under 0.2 electron followed the gradient poorly.", "At Ba and Sr, a coarser mesh of k-points may change the gradient by up to a quarter, or by 0.04 × 10²¹ V/m² where it is small.", "The remaining notes are on the crystal's structure and ground state.", "Another structure of this formula, one from Alexandria in space group C2/m, lies 33 meV per atom below the crystal.", "Only some starts reach its moments, and DFT often gives such a metal moments that the real one lacks, so this one's may not be real."]}, "run_times": {"this_property": ["r²SCAN single point with electric field gradients (5 atoms, 2,156 k-points, spin-polarised): 2.2 min on 4 vCPUs (Intel Xeon).", "r²SCAN single point with electric field gradients on a coarser k-mesh as a check (5 atoms, 972 k-points, spin-polarised): 74 s on 4 vCPUs (Intel Xeon).", "r²SCAN single point, 2 runs (5 atoms, 525 k-points, spin-polarised): 89 s to 1.7 min each on 4 vCPUs (AMD EPYC).", "Together these used 26 vCPU-minutes."]}}